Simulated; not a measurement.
{"formula": "TlYCl4", "space_group": "C2/c", "property": "band gap", "method": {"name": "HSE06, without phonons or spin–orbit coupling, but for the values that name the coupling", "program": "dft"}, "notes": ["HSE06's band edges were sought on its k-mesh, at points where the ground state's bands lie at or near their edges, and where its own levels pointed to a narrower gap. So a place that symmetry doesn't fix is usually taken from those bands, and is only rough.", "The change that spin–orbit coupling makes to the gap is from HSE06 made self-consistent with it.", "In our tests on five halides of Tl or Pb, HSE06's gap with the coupling was 0.4 to 1.0 eV narrower than the measured one.", "Coordinates of k are in the reciprocal axes of the conventional cell."], "values": {"band_gap_eV": 4.94, "gap_type": "indirect", "valence_top_at": "near k = (0.53, 0.12, −0.48)", "conduction_bottom_at": "near k = (0.71, 0, −0.29)", "least_direct_gap_eV": 5.07, "least_direct_gap_at": "near k = (0.55, 0.04, −0.32)", "band_gap_with_spin_orbit_eV": 4.85, "least_direct_gap_with_spin_orbit_eV": 4.91}, "structure": {"cell": {"a": 9.326, "b": 14.205, "c": 6.659, "beta": 124.36}, "sites": [["Tl", "4e", 0, 0.1393, 0.25], ["Y", "4e", 0, 0.5877, 0.25], ["Cl", "8f", 0.1604, 0.2856, 0.6767], ["Cl", "8f", 0.2063, 0.4593, 0.2178]], "relaxed_in": "r²SCAN+rVV10", "starting_structure": "a calculated one from the Alexandria database"}, "ground_state": {"method": "r²SCAN+rVV10", "program": "dft", "energy_above_hull_meV_per_atom": 50, "band_gap_eV": 4.26, "band_gap_with_spin_orbit_eV": 4.18, "magnetic_order": "none"}, "notes_on_the_results": {"on_the_method": {"known_error": "In our tests on ten ionic halides to which it gave 4 to 6 eV, HSE06 was 1.1 to 2.6 eV narrower than the measured band gap."}}, "run_times": {"this_property": ["HSE06 single point with band energies, 2 runs (12 atoms): 10 s (12 k-points, bands at 3 k-points) and 20 s (16 k-points, bands at 5 k-points) on 16 vCPUs.", "HSE06+SOC single point with band energies (12 atoms, 12 k-points, bands at 3 k-points): 2.1 min on 16 vCPUs (Intel Xeon).", "Together these used 41 vCPU-minutes."]}}